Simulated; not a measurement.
{"formula": "LaGa2Br5", "space_group": "C2/c", "property": "spin–orbit splittings at the band edges", "method": {"name": "r²SCAN with spin–orbit coupling", "program": "dft", "known_error": "In our tests on 11 semiconductors with no atom heavier than tellurium, r²SCAN's split-off energies were typically 5% under the measured ones (in Carrier and Wei, arXiv:cond-mat/0403409), while its gaps are usually too narrow, and its spin splittings have had only one test against measurement (Sakano et al., arXiv:1205.3005)."}, "notes": ["The bands, and so the gap, were made self-consistent with spin–orbit coupling, with no atom moved.", "The crystal has an inversion, which with time reversal keeps every level twofold, so no band's spins are split.", "Coordinates of k are in the reciprocal axes of the conventional cell.", "The remaining notes are on the crystal's structure and ground state.", "The gap of a halide in r²SCAN+rVV10 is typically 25 to 35% too narrow, by our tests."], "caution": "The crystal's structure or ground state is in some doubt; see the notes after the results.", "values": {"r²SCAN_gap_without_the_coupling_eV": 2.6, "r²SCAN_gap_with_the_coupling_eV": 2.57, "valence_top_at": "near k = (0.13, 0, 0.21)", "conduction_bottom_at": "Γ", "valence_spin_splitting_meV": 0, "valence_spin_splitting_coefficient_α_eV_Å": 0, "conduction_spin_splitting_meV": 0, "conduction_spin_splitting_coefficient_α_eV_Å": 0}, "structure": {"cell": {"a": 13.57, "b": 7.636, "c": 11.377, "beta": 113.23}, "sites": [["La", "4a", 0, 0, 0], ["Ga", "8f", 0.1038, 0.4908, 0.2149], ["Br", "4e", 0, 0.8857, 0.25], ["Br", "8f", 0.1132, 0.3253, 0.5003], ["Br", "8f", 0.1975, 0.1955, 0.1385]], "relaxed_in": "r²SCAN+rVV10", "starting_structure": "a calculated one from the Alexandria database"}, "ground_state": {"method": "r²SCAN+rVV10", "program": "dft", "energy_above_hull_meV_per_atom": 139, "magnetic_order": "none"}, "notes_on_the_results": {"notes": ["Without the coupling, neither edge is a threefold level that lies clear of the other bands, so no split-off energy is given.", "The remaining notes are on the crystal's structure and ground state.", "The crystal's relaxation moved far from the starting structure."]}, "run_times": {"this_property": ["r²SCAN single point (16 atoms, 18 k-points): 13 s on 4 vCPUs (Intel Xeon).", "r²SCAN single point (16 atoms, 75 k-points): 11 s on 16 vCPUs (Intel Xeon).", "r²SCAN single point with band energies (16 atoms, 18 k-points, bands at 60 k-points): 9 s on 16 vCPUs (AMD EPYC).", "r²SCAN single point with band energies (16 atoms, 18 k-points, bands at 6 k-points): 17 s on 4 vCPUs (Intel Xeon).", "r²SCAN+SOC single point with band energies (16 atoms, 18 k-points, with a search for the band edges over many further k-points): 34 s on 16 vCPUs (Intel Xeon).", "Together these used 16 vCPU-minutes."]}}